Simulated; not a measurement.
{"formula": "La6PtIn3", "space_group": "Pnnm", "property": "orbital make-up of the electronic states", "method": {"name": "r²SCAN, with Löwdin's projections of the states", "program": "our DFT code", "known_error": "In our tests on 61 crystals, our DFT code and VASP agreed within 0.05 eV on a centre and 1 point on a share nine times in ten, but another choice of orbitals often changes a share by 10 to 60% of itself, and typically moves a centre by 0.1 eV, or by 0.3 for an early metal's d and 0.7 for a metal's p."}, "notes": ["Our DFT code projects the states on free atoms' orbitals, made orthogonal by Löwdin's method, and our own script averages over energy, so counts and shares are approximate.", "A shell's centre is the mean energy of the middle 80% of its filled states, over all its element's atoms, and its marks are the means around their 10% and 90% points. Its count includes its share of the bonds, so a formally empty shell has one too.", "Energies are from the Fermi level, and states are counted down to −12 eV, or −17 for La 5d, In 5s and In 5p. A shell may have gaps between its marks, so its centre is a mean and needn't be a level. Weight in a distant band can pull a mark far out, and the centre too.", "Densities of states are of both spins, and are converged to about 5%, except beside narrow peaks and in dips. Those at the Fermi level are averaged over about 0.1 eV, so beside a steep edge they take in its tail.", "The rest of the states lies in shells that aren't named, such as most elements' outer s, or in no orbital, as between the atoms. Most metals' empty p shells aren't projected on, so their neighbours' counts and shares take in part of that weight.", "The d shell of La is wide enough to take in part of the neighbours' states, so its weight in the filled states and at the Fermi level can be too high.", "The f shell of La is empty in the free atom, so its count is mixed in from other states, and its weight in the filled states and at the Fermi level depends much on the projection.", "These states are calculated without spin–orbit coupling, which would split In 5p and Pt 5d."], "structure": {"cell": {"a": 9.63, "b": 11.785, "c": 5.614}, "sites": [["La", "4g", 0.0035, 0.2352, 0], ["La", "4g", 0.3214, 0.945, 0], ["La", "4g", 0.3429, 0.562, 0], ["Pt", "2a", 0, 0, 0], ["In", "2c", 0, 0.5, 0], ["In", "4g", 0.3375, 0.2478, 0]], "relaxed_in": "r²SCAN", "starting_structure": "a calculated one from the Alexandria database"}, "values": {"filled_shells": {"La 5d": {"electrons_per_atom": 2.1, "centre_eV": -1.59, "lower_mark_eV": -4.6, "upper_mark_eV": -0.2}, "La 4f": {"electrons_per_atom": 0.2, "centre_eV": -1.23, "lower_mark_eV": -3.9, "upper_mark_eV": -0.1}, "Pt 5d": {"electrons_per_atom": 8.8, "centre_eV": -3.67, "lower_mark_eV": -3.9, "upper_mark_eV": -3.1}, "In 5s": {"electrons_per_atom": 1.2, "centre_eV": -5.18, "lower_mark_eV": -5.8, "upper_mark_eV": -3.9}, "In 5p": {"electrons_per_atom": 2.1, "centre_eV": -1.15, "lower_mark_eV": -2.3, "upper_mark_eV": -0.3}}, "states_at_the_fermi_level_per_eV_per_atom": 0.89, "mean_states_per_eV_per_atom_in_ranges_from_the_fermi_level": {"−1.5 to 0 eV": 0.97, "−0.3 to 0 eV": 0.9, "0 to 0.3 eV": 0.64, "0 to 1.5 eV": 1.17}, "shares_at_the_fermi_level_percent": {"La 5d": 60, "In 5p": 22, "La 4f": 9, "Pt 5d": 2, "In 5s": 1, "the rest": 7}, "states_at_the_fermi_level_per_eV_per_atom_of_its_element": {"La 5d": 0.89, "La 4f": 0.13, "Pt 5d": 0.14, "In 5s": 0.021, "In 5p": 0.64}}, "ground_state": {"method": "r²SCAN", "program": "our DFT code", "energy_above_hull_meV_per_atom": 74, "magnetic_order": "none"}, "notes_on_the_results": {"notes": ["Within 1.5 eV of the Fermi level the density of states, per eV and atom and averaged over about 0.1 eV, is highest (2.46) at the upper end of that range. Within 1.5 eV of the Fermi level it is lowest (0.51) at the lower end of that range."]}, "run_times": {"this_property": ["Our DFT code, r²SCAN single point with density of states (20 atoms, 84 k-points, 504-point k-mesh for the density of states): 3.6 min on 16 vCPUs (Intel Xeon)."]}}